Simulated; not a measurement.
{"formula": "Ba2InGaO5", "space_group": "Imma", "property": "self-trapping of a carrier as a small polaron", "of": {"carrier": "electron"}, "method": {"name": "r²SCAN supercell at one k-point, searched from several distortions in PBEsol, with the carrier's self-interaction avoided by taking its energy from an orbital of the distorted, neutral cell and its forces from a run with a twentieth of it", "program": "VASP 6.6.1, with our DFT code for the permittivities", "known_error": "In 34 cases in oxides and halides, of which only three were free holes, it agreed with measurement on whether a carrier traps itself."}, "notes": ["A starting distortion around a single atom was calculated for In, and for no other element.", "Only a few of the crystal's bonds and sites were distorted, so a trap elsewhere isn't ruled out.", "The remaining notes are on the crystal's structure and ground state.", "The gap of an oxide of Zn, Cd, In or tetravalent Sn in r²SCAN is often half the real one."], "structure": {"cell": {"a": 5.939, "b": 15.535, "c": 6.136}, "sites": [["Ba", "8h", 0, 0.1191, 0.5057], ["In", "4a", 0, 0, 0], ["Ga", "4e", 0, 0.25, 0.0651], ["O", "4c", 0.25, 0.25, 0.25], ["O", "8g", 0.25, 0.0113, 0.25], ["O", "8h", 0, 0.1459, 0.9296]], "relaxed_in": "r²SCAN", "starting_structure": "a calculated one from the Materials Project"}, "values": {"trapping_energy_eV": 0.0}, "ground_state": {"method": "r²SCAN", "program": "our DFT code", "energy_above_hull_meV_per_atom": 0, "magnetic_order": "none"}, "notes_on_the_results": {"notes": ["The supercell has 90 atoms, and its images lie 12.2 Å apart. In that cell, at one mean-value k-point, away from Γ, VASP relaxed two starting distortions with PBEsol, in which none bound the electron, and then the likeliest of them with r²SCAN. In r²SCAN, at that k-point, the undistorted cell's lowest empty orbital is 48% on In, 35% on O, 11% on Ga and 6% on Ba, counting only what lies within spheres about the atoms, which would miss much of it if it is s-like.", "No self-trapped electron was found. From the likeliest starting structure it spread too far to count as localised in both functionals, even when the forces that it exerts on the atoms were artificially increased. So the trapping energy is given as 0. A large polaron, wider than the cell, isn't ruled out.", "The remaining notes are on the crystal's structure and ground state.", "The crystal's relaxation began in space group Ima2 with 18 atoms in the primitive cell, and ended within 0.03 Å of the higher symmetry of space group Imma."]}, "run_times": {"this_property": ["Our DFT code, r²SCAN single point, 2 runs (18 atoms): 20 s (32 k-points) and 43 s (144 k-points) on 4 vCPUs (AMD EPYC).", "Our DFT code, r²SCAN DFPT Γ-point phonons, permittivity and Born charges with their ground state (18 atoms, 64 k-points, further k-points of its own for the field's response): 2.1 min on 16 vCPUs (Intel Xeon).", "pydefect, finite-size charge corrections: 2 s on 4 vCPUs (AMD EPYC)."]}}